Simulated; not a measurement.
{"material": "Sc(0001) on TiB(101) (FeB structure)", "family": "metal films on borides", "design": {"metal": "Sc(0001)", "substrate": "TiB(101)"}, "interface": "Sc(0001) on TiB(101) (FeB structure)", "metal_structure": "hcp", "model": "A clean film on a clean face, at 0 K. It is strained to a common cell with at least six of its atoms to a layer, and never to a smaller one or a multiple of that, even where the two lattices match, so it usually meets the face at many different sites. The work of adhesion is the work to part them, or twice the metal's surface energy if that is less. The contact angle follows from it by the Young–Dupré equation.", "method": "r²SCAN+rVV10 with PAW at 450 eV, in the DFT code. The learned potential PET-MAD searched for the face's reconstruction and the film's placing, and DFT relaxed the lowest that it found, with the ceramic's lower half held and the film's outer layers rigid. There is no dipole correction. Each material's crystal and surface energy, and an insulator's band edges, were calculated once beforehand, and aren't among this design's timed runs.", "check_against_measurements": {"summary": "The work of adhesion was compared with published wetting, mostly read at second hand (Samsonov 1973, Passerone 2006 and 2007, and others). Nearly all is of liquid drops, whose works were divided by 0.78, the median ratio of the liquids' measured tensions to the calculated surface energies. On 18 pairs, changes were 1.21 J/m² off, against 1.36 for predicting none. All 18 were calculated to wet fully, though 13 were measured at over 90°, perhaps on oxidised faces. Each value is then twice the metal's surface energy, whatever the substrate. With one disputed pair, Cu on TiB₂, the method is no better than predicting no change. The height is unchecked. Those pairs are all on TiB₂, ZrB₂ and HfB₂, so the other borides are unchecked, as are films of Sb, Bi and compounds.", "properties": {"work of adhesion": {"bar": "missed, with an error in a change of 1.21 J/m² where at most 0.45 was allowed, and 55% of signs right where 80% were needed", "least_change_taken_as_resolved": "1.3 J/m²"}}}, "known_limit": "The work to part is the strained film's, while the metal's surface energy is the unstrained one. The contact angle, the cap on the work of adhesion and any interface energy therefore mix the two, and may be biased where the strain changes the film's area by over 5%, as it does in this cell. The size of that bias wasn't calculated.", "caution": "Some of these results are doubtful; see the notes after them.", "work_of_adhesion_J_per_m2": 3.0, "work_to_part_J_per_m2": 4.01, "work_to_part_before_sides_relax_J_per_m2": 5.14, "work_to_part_by_PET_MAD_J_per_m2": 3.74, "given_back_as_sides_relax_J_per_m2": {"film": 0.76, "ceramic": 0.36}, "contact_angle_degrees": 0, "metal_surface_energy_J_per_m2": 1.5, "ceramic_surface_energy_mean_of_both_faces_J_per_m2": 3.3, "first_layer_above_highest_ceramic_atom_angstrom": 1.43, "first_layer_to_nearest_ceramic_atom": {"Sc–Ti": {"least_angstrom": 2.92, "mean_angstrom": 2.98, "film_atoms": 9, "film_atoms_near_the_least": 9, "near_means_within_angstrom": 0.35}, "Sc–B": {"least_angstrom": 2.35, "mean_angstrom": 2.49, "film_atoms": 9, "film_atoms_near_the_least": 8, "near_means_within_angstrom": 0.35}}, "in_the_top_angstrom_of_a_cell_of_the_bare_face": "1 Ti and 3 B", "area_angstrom2": 92.6, "film_principal_strains": [0.0592, 0.0182], "angle_as_laid_between_film_shortest_in_plane_bond_and_face_shortest_repeat_degrees": 29.0, "k_mesh": [4, 2, 1], "crystals": ["TiB is indexed in Pnma, with a = 6.091 Å, b = 3.044 Å, c = 4.550 Å, as DFT relaxed it. It started from the Crystallography Open Database's entry 9008946, which PET-MAD relaxed first."], "structure_relaxed_by_PET_MAD": {"cell_angstrom": [[0.0, -6.089, 0.0], [15.206, -3.044, 0.0], [0.0, 0.0, 30.228]], "elements": ["Ti", "Ti", "Ti", "Ti", "Ti", "Ti", "Ti", "Ti", "Ti", "Ti", "Ti", "Ti", "B", "B", "B", "B", "B", "B", "B", "B", "B", "B", "B", "B", "B", "B", "B", "B", "Ti", "Ti", "Ti", "Ti", "Ti", "Ti", "Ti", "Ti", "Ti", "Ti", "Ti", "Ti", "Ti", "Ti", "Ti", "Ti", "B", "B", "B", "B", "B", "B", "B", "B", "B", "B", "B", "B", "B", "B", "B", "B", "Ti", "Ti", "Ti", "Ti", "Ti", "Ti", "Ti", "Ti", "Ti", "Ti", "Ti", "Ti", "Ti", "Ti", "Ti", "Ti", "B", "B", "B", "B", "B", "B", "B", "B", "B", "B", "B", "B", "B", "B", "B", "B", "Ti", "Ti", "Ti", "Ti", "Sc", "Sc", "Sc", "Sc", "Sc", "Sc", "Sc", "Sc", "Sc", "Sc", "Sc", "Sc", "Sc", "Sc", "Sc", "Sc", "Sc", "Sc", "Sc", "Sc", "Sc", "Sc", "Sc", "Sc", "Sc", "Sc", "Sc", "Sc", "Sc", "Sc", "Sc", "Sc", "Sc", "Sc", "Sc", "Sc"], "positions_angstrom": [[4.834, -3.806, 5.5], [4.834, -6.85, 5.5], [12.437, -3.806, 5.5], [12.437, -6.85, 5.5], [7.168, -5.328, 5.898], [7.168, -2.284, 5.898], [14.771, -5.328, 5.898], [14.771, -8.373, 5.898], [2.682, -5.328, 6.732], [2.682, -2.284, 6.732], [10.285, -5.328, 6.732], [10.285, -2.284, 6.732], [0.902, -3.806, 7.024], [0.902, -0.762, 7.024], [8.505, -3.806, 7.024], [8.505, -6.85, 7.024], [5.013, -5.328, 7.208], [5.013, -2.284, 7.208], [12.616, -5.328, 7.208], [12.616, -8.373, 7.208], [4.176, -3.806, 7.711], [4.176, -6.85, 7.711], [11.779, -3.806, 7.711], [11.779, -6.85, 7.711], [0.663, -5.328, 7.935], [0.663, -2.284, 7.935], [8.266, -5.328, 7.935], [8.266, -2.284, 7.935], [6.495, -3.806, 8.189], [6.495, -6.85, 8.189], [14.098, -3.806, 8.189], [14.098, -6.85, 8.189], [2.053, -3.806, 9.075], [2.053, -0.761, 9.075], [9.656, -3.806, 9.075], [9.656, -6.85, 9.075], [4.431, -5.328, 9.488], [4.431, -2.284, 9.488], [12.034, -5.328, 9.488], [12.034, -8.372, 9.488], [7.57, -5.327, 10.375], [7.57, -2.283, 10.375], [15.173, -5.327, 10.375], [15.173, -8.372, 10.375], [5.802, -3.806, 10.643], [5.801, -6.85, 10.644], [13.402, -3.805, 10.638], [13.402, -6.849, 10.638], [2.296, -5.327, 10.851], [2.296, -2.282, 10.85], [9.896, -5.328, 10.85], [9.896, -2.283, 10.85], [1.46, -3.805, 11.351], [1.46, -0.758, 11.352], [9.061, -3.806, 11.35], [9.061, -6.85, 11.35], [5.549, -5.328, 11.59], [5.549, -2.284, 11.59], [13.148, -5.327, 11.585], [13.149, -8.372, 11.583], [3.785, -3.806, 11.845], [3.784, -0.76, 11.846], [11.384, -3.806, 11.838], [11.384, -6.85, 11.838], [6.896, -3.811, 12.758], [6.897, -6.853, 12.754], [14.496, -3.806, 12.742], [14.498, -6.85, 12.742], [1.687, -5.325, 13.118], [1.678, -2.28, 13.104], [9.277, -5.326, 13.108], [9.277, -2.287, 13.108], [4.846, -5.329, 14.085], [4.855, -2.282, 14.068], [12.443, -5.327, 14.07], [12.441, -8.37, 14.075], [3.073, -3.802, 14.255], [3.063, -0.744, 14.259], [10.663, -3.8, 14.242], [10.662, -6.846, 14.238], [7.178, -5.335, 14.546], [7.178, -2.298, 14.539], [14.766, -5.327, 14.524], [14.751, -8.376, 14.513], [6.376, -3.821, 15.074], [6.372, -6.862, 15.055], [13.959, -3.816, 15.039], [13.961, -6.846, 15.025], [2.807, -5.305, 15.183], [2.827, -2.274, 15.091], [10.42, -5.317, 15.105], [10.423, -2.278, 15.11], [1.049, -3.808, 15.428], [1.057, -0.749, 15.455], [8.684, -3.811, 15.494], [8.67, -6.865, 15.452], [14.321, -11.48, 17.0], [14.111, -8.401, 16.952], [11.532, -9.878, 16.618], [19.14, -9.895, 16.632], [16.91, -8.178, 17.971], [21.889, -8.467, 17.032], [19.254, -12.881, 16.592], [26.638, -9.844, 16.643], [21.883, -11.45, 17.01], [16.886, -10.939, 19.108], [14.919, -7.148, 19.816], [13.432, -10.252, 19.647], [20.296, -10.232, 19.566], [18.998, -7.185, 19.694], [23.792, -10.222, 19.33], [22.076, -7.11, 19.768], [11.856, -7.21, 19.66], [25.283, -13.316, 19.51], [15.23, -9.214, 22.136], [13.54, -6.17, 22.136], [11.851, -9.214, 22.136], [18.609, -9.214, 22.136], [16.919, -6.17, 22.136], [21.988, -9.214, 22.136], [20.298, -12.258, 22.136], [25.367, -9.214, 22.136], [23.677, -12.258, 22.136], [16.919, -10.229, 24.728], [15.23, -7.184, 24.728], [13.54, -10.229, 24.728], [20.298, -10.229, 24.728], [18.609, -7.184, 24.728], [23.677, -10.229, 24.728], [21.988, -7.184, 24.728], [11.851, -7.184, 24.728], [25.367, -13.273, 24.728]]}, "structure_relaxed_by_DFT": {"cell_angstrom": [[0.0, -6.089, 0.0], [15.206, -3.044, 0.0], [0.0, 0.0, 30.228]], "elements": ["Ti", "Ti", "Ti", "Ti", "Ti", "Ti", "Ti", "Ti", "Ti", "Ti", "Ti", "Ti", "B", "B", "B", "B", "B", "B", "B", "B", "B", "B", "B", "B", "B", "B", "B", "B", "Ti", "Ti", "Ti", "Ti", "Ti", "Ti", "Ti", "Ti", "Ti", "Ti", "Ti", "Ti", "Ti", "Ti", "Ti", "Ti", "B", "B", "B", "B", "B", "B", "B", "B", "B", "B", "B", "B", "B", "B", "B", "B", "Ti", "Ti", "Ti", "Ti", "Ti", "Ti", "Ti", "Ti", "Ti", "Ti", "Ti", "Ti", "Ti", "Ti", "Ti", "Ti", "B", "B", "B", "B", "B", "B", "B", "B", "B", "B", "B", "B", "B", "B", "B", "B", "Ti", "Ti", "Ti", "Ti", "Sc", "Sc", "Sc", "Sc", "Sc", "Sc", "Sc", "Sc", "Sc", "Sc", "Sc", "Sc", "Sc", "Sc", "Sc", "Sc", "Sc", "Sc", "Sc", "Sc", "Sc", "Sc", "Sc", "Sc", "Sc", "Sc", "Sc", "Sc", "Sc", "Sc", "Sc", "Sc", "Sc", "Sc", "Sc", "Sc"], "positions_angstrom": [[4.834, -3.806, 5.5], [4.834, -6.85, 5.5], [12.437, -3.806, 5.5], [12.437, -6.85, 5.5], [7.168, -5.328, 5.898], [7.168, -2.284, 5.898], [14.771, -5.328, 5.898], [14.771, -8.373, 5.898], [2.682, -5.328, 6.732], [2.682, -2.284, 6.732], [10.285, -5.328, 6.732], [10.285, -2.284, 6.732], [0.902, -3.806, 7.024], [0.902, -0.762, 7.024], [8.505, -3.806, 7.024], [8.505, -6.85, 7.024], [5.013, -5.328, 7.208], [5.013, -2.284, 7.208], [12.616, -5.328, 7.208], [12.616, -8.373, 7.208], [4.176, -3.806, 7.711], [4.176, -6.85, 7.711], [11.779, -3.806, 7.711], [11.779, -6.85, 7.711], [0.663, -5.328, 7.935], [0.663, -2.284, 7.935], [8.266, -5.328, 7.935], [8.266, -2.284, 7.935], [6.495, -3.806, 8.189], [6.495, -6.85, 8.189], [14.098, -3.806, 8.189], [14.098, -6.85, 8.189], [2.053, -3.806, 9.075], [2.053, -0.761, 9.075], [9.656, -3.806, 9.075], [9.656, -6.85, 9.075], [4.431, -5.328, 9.488], [4.431, -2.284, 9.488], [12.034, -5.328, 9.488], [12.034, -8.372, 9.488], [7.57, -5.327, 10.375], [7.57, -2.283, 10.375], [15.173, -5.327, 10.375], [15.173, -8.372, 10.375], [5.799, -3.807, 10.65], [5.798, -6.851, 10.65], [13.402, -3.806, 10.642], [13.401, -6.85, 10.642], [2.294, -5.328, 10.846], [2.295, -2.283, 10.845], [9.897, -5.328, 10.836], [9.896, -2.283, 10.835], [1.457, -3.806, 11.348], [1.457, -0.76, 11.35], [9.059, -3.806, 11.34], [9.06, -6.85, 11.339], [5.554, -5.329, 11.596], [5.553, -2.286, 11.594], [13.154, -5.328, 11.59], [13.152, -8.372, 11.586], [3.785, -3.809, 11.846], [3.784, -0.758, 11.85], [11.386, -3.805, 11.834], [11.385, -6.85, 11.834], [6.916, -3.811, 12.753], [6.915, -6.855, 12.75], [14.514, -3.803, 12.738], [14.516, -6.855, 12.736], [1.69, -5.325, 13.112], [1.688, -2.284, 13.108], [9.288, -5.327, 13.089], [9.288, -2.284, 13.086], [4.874, -5.331, 14.058], [4.878, -2.283, 14.053], [12.467, -5.328, 14.043], [12.464, -8.37, 14.038], [3.087, -3.807, 14.243], [3.079, -0.75, 14.251], [10.677, -3.8, 14.214], [10.68, -6.847, 14.213], [7.209, -5.332, 14.538], [7.211, -2.298, 14.533], [14.794, -5.328, 14.522], [14.783, -8.377, 14.511], [6.401, -3.821, 15.059], [6.403, -6.861, 15.028], [13.98, -3.814, 15.016], [13.988, -6.851, 14.996], [2.837, -5.312, 15.153], [2.861, -2.284, 15.072], [10.447, -5.316, 15.065], [10.447, -2.282, 15.067], [1.078, -3.803, 15.449], [1.082, -0.76, 15.462], [8.716, -3.807, 15.481], [8.7, -6.859, 15.441], [14.248, -11.48, 16.954], [14.098, -8.383, 16.927], [11.519, -9.881, 16.58], [19.139, -9.91, 16.612], [16.899, -8.254, 18.005], [21.886, -8.469, 17.002], [19.281, -12.889, 16.551], [26.585, -9.862, 16.618], [21.886, -11.446, 16.983], [16.88, -11.01, 18.975], [14.917, -7.156, 19.766], [13.416, -10.247, 19.582], [20.281, -10.247, 19.536], [19.004, -7.205, 19.632], [23.807, -10.245, 19.304], [22.047, -7.122, 19.729], [11.885, -7.215, 19.598], [25.255, -13.361, 19.438], [15.232, -9.198, 22.077], [13.542, -6.154, 22.077], [11.853, -9.198, 22.077], [18.611, -9.198, 22.077], [16.921, -6.154, 22.077], [21.99, -9.198, 22.077], [20.3, -12.243, 22.077], [25.369, -9.198, 22.077], [23.68, -12.243, 22.077], [16.921, -10.213, 24.669], [15.232, -7.169, 24.669], [13.542, -10.213, 24.669], [20.3, -10.213, 24.669], [18.611, -7.169, 24.669], [23.68, -10.213, 24.669], [21.99, -7.169, 24.669], [11.853, -7.169, 24.669], [25.369, -13.257, 24.669]]}, "work_of_adhesion_is_capped": "The calculated work to part is larger than the metal's own work of cohesion, so the work of adhesion is the latter. The work to part is the interface's, and a margin of under about 0.1 J/m² doesn't settle which would break first.", "notes_on_the_results": {"warnings": ["The first layer's atoms have moved sideways against one another by 1.4 Å in rms, so that layer has turned or rearranged under the rest of the film, and the results are for that structure. In PET-MAD this placing takes 3.74 J/m² to part, against a median of 3.72 for all 16."]}, "run_times": ["search of a film's placings with PET-MAD (132 atoms): 144 s on 16 vCPUs (AMD EPYC).", "r²SCAN+rVV10 relaxation of a slab, 6 runs (36 to 132 atoms): 41 to 952 s each on 16 vCPUs (AMD EPYC, Intel Xeon)."]}